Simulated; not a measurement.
{"formula": "Pd2GeO6", "space_group": "C2/m", "property": "electronic permittivity and Born charges", "method": {"name": "HSE06 perturbation theory, with the ions held, on the structure from r²SCAN+rVV10", "program": "dft", "known_error": "In our tests of HSE06 on 19 crystals without moments, the electronic permittivity was typically 2% from the measured one, and at worst 35% too low."}, "notes": ["The indices and the reflectance, at normal incidence, hold well below the gap and above the vibrations, and the polarisability is by Clausius and Mossotti's relation. A single permittivity is a mean over directions, and the single index and the reflectance follow from the mean electronic permittivity. The principal indices are listed lowest first, and the birefringence is their spread.", "Tensors have x along a and y in the plane of a and b, and a Born tensor is that of the atom at its site's listed position, with a row for each direction of the field. An element's sites are numbered in the structure's order.", "The structure's stability wasn't tested in HSE06.", "The remaining notes are on the crystal's structure and ground state.", "In our tests on compounds of Rh, Ir, Pd, Pt or Au with oxygen or a halogen, the gap in r²SCAN+rVV10 was typically 30 to 50% narrower than HSE06's, which may itself be too wide."], "values": {"electronic_permittivity": 6.28, "refractive_index": 2.51, "principal_refractive_indices": [1.768, 2.776, 2.831], "birefringence": 1.063, "reflectance_below_the_gap": 0.185, "electronic_polarisability_Å3_per_formula_unit": 15.3, "electronic_permittivity_tensor": [[5.45, 0, 2.29], [0, 8.02, 0], [2.29, 0, 5.38]], "born_charges_e": [{"site": "Pd", "mean": 3.38, "tensor": [[2.56, 0, 1.59], [0, 5.02, 0], [1.55, 0, 2.55]]}, {"site": "Ge", "mean": 4.3, "tensor": [[3.62, 0, 2.88], [0, 4.37, 0], [2.19, 0, 4.9]]}, {"site": "O1", "mean": -1.89, "tensor": [[-0.95, 0, -0.93], [0, -2.99, 0], [-0.55, 0, -1.74]]}, {"site": "O2", "mean": -1.7, "tensor": [[-1.33, 0, -0.83], [0, -2.5, 0], [-0.9, 0, -1.27]]}, {"site": "O3", "mean": -1.93, "tensor": [[-2.09, 0, -1.28], [0, -1.72, 0], [-1.2, 0, -1.99]]}]}, "structure": {"cell": {"a": 12.231, "b": 2.971, "c": 5.565, "beta": 96.67}, "sites": [["Pd", "4i", 0.3362, 0, 0.6696], ["Ge", "2a", 0, 0, 0], ["O", "4i", 0.1545, 0, 0.0885], ["O", "4i", 0.1725, 0, 0.5713], ["O", "4i", 0.4984, 0, 0.7743]], "relaxed_in": "r²SCAN+rVV10", "starting_structure": "a calculated one from the Alexandria database"}, "ground_state": {"method": "r²SCAN+rVV10", "program": "dft", "energy_above_hull_meV_per_atom": 76, "magnetic_order": "none"}, "notes_on_the_results": {"notes": ["Light that passes straight through the layers has indices of 2.776 and 2.831, which differ by 0.056."]}, "run_times": {"this_property": ["HSE06 single point (9 atoms, 48 k-points): 10 s on 16 vCPUs (Intel Xeon).", "HSE06 DFPT permittivity and Born charges with their ground state (9 atoms, 48 k-points, further k-points of its own for the field's response): 47 s on 16 vCPUs (Intel Xeon).", "Together these used 15 vCPU-minutes."]}}